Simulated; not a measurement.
{"formula": "CdC12N2H10Br2", "space_group": "P-1", "property": "effective masses", "method": {"name": "r²SCAN+rVV10 without spin–orbit coupling or phonons, as the bare bands' conductivity masses, averaged over each edge's carriers at 300 K", "program": "The DFT code and BoltzTraP2 26.3.1"}, "notes": ["A carrier's mass is the harmonic mean over directions.", "The distance to the next band is the least at one k-point, among the states within 0.1 eV of the edge.", "Values are capped at 50 mₑ. A heavier mass is only rough, and the interpolation's noise can make it far too light.", "Coordinates of k are in the reciprocal axes of the conventional cell.", "The remaining notes are on the crystal's structure and ground state.", "The gap in r²SCAN+rVV10 is typically 20 to 30% too narrow, by our tests."], "caution": "Some of these results are doubtful; see the notes after them.", "structure": {"cell": {"a": 3.866, "b": 8.739, "c": 9.343, "alpha": 77.65, "beta": 86.9, "gamma": 82.24}, "sites": [["N", "2i", 0.0608, 0.8333, 0.8277], ["H", "2i", 0.1381, 0.3499, 0.0294], ["H", "2i", 0.1403, 0.5176, 0.2108], ["H", "2i", 0.176, 0.6258, 0.3904], ["H", "2i", 0.2823, 0.8492, 0.4724], ["H", "2i", 0.2613, 1.003, 0.6696], ["Cd", "1a", 0, 0, 0], ["C", "2i", 0.0447, 0.3107, 0.141], ["C", "2i", 0.0653, 0.5687, 0.4943], ["C", "2i", 0.0467, 0.4035, 0.2435], ["C", "2i", 0.068, 0.6528, 0.6122], ["C", "2i", 0.1862, 0.8012, 0.5819], ["C", "2i", 0.1757, 0.8869, 0.6908], ["Br", "2i", 0.5285, 0.8109, 0.1658]], "relaxed_in": "r²SCAN+rVV10", "starting_structure": "a measured one from the Crystallography Open Database"}, "values": {"electron_mass_mₑ": 5.9, "electron_masses_by_direction_mₑ": {"at 5° from b": 2.2, "at 28° from [101]": 35, "at 23° from [10−1]": "over 50"}, "electron_mass_within_layers_mₑ": 6.3, "electron_density_of_states_mass_mₑ": 9.9, "effective_density_of_conduction_states_at_300_K_per_cm3": 7.8e+20, "conduction_bottom_at": "zone-boundary point k = (0, 0, 0.5)", "distance_to_the_next_conduction_band_eV": 1.35, "hole_mass_mₑ": 2.0, "hole_masses_by_direction_mₑ": {"at 2° from a": 0.73, "at 3° from [01−1]": 10, "at 7° from [011]": 40}, "hole_mass_within_layers_mₑ": 1.4, "hole_density_of_states_mass_mₑ": 4.3, "effective_density_of_valence_states_at_300_K_per_cm3": 2.2e+20, "valence_top_at": "zone-boundary point k = (0, 0, 0.5)", "distance_to_the_next_valence_band_eV": 0.0}, "ground_state": {"method": "r²SCAN+rVV10", "program": "dft", "energy_above_hull_meV_per_atom": 191, "magnetic_order": "none"}, "notes_on_the_results": {"notes": ["Electrons, whose edge lies at the zone-boundary point k = (0, 0, 0.5): 2.16 mₑ at 5° from b, 34.7 at 28° from [101] and 53 at 23° from [10−1], with a harmonic mean of 5.87. Within the layers the mass runs from 3.41 mₑ at 2° from [011] to 41.6 at 4° from the normal to the bc plane, with a harmonic mean of 6.31. Their density-of-states mass, with all bands and valleys, is 9.89 mₑ. At the edge's own wavevector, the next band lies 1.69 eV higher. Among the states within 0.1 eV of the edge, that vertical distance falls to about 1.35 eV.", "HSE06 puts the conduction bottom at Γ, so the electrons' masses may differ from these.", "HSE06 puts the valence top at Γ, so the holes' masses may differ from these."], "on_the_method": {"known_error": "We have no test on bands as narrow as its electrons', whose masses depend strongly on the functional, and whose real carriers often hop as small polarons, while in our tests the holes' masses of nine semiconductors were 13% off HSE06's."}}, "run_times": {"this_property": ["r²SCAN+rVV10 single point with band energies, 6 runs (27 atoms, 36 k-points): from 7 s (bands at 1 k-point) to 17 s (bands at 320 k-points) on 16 vCPUs (AMD EPYC), summing to 79 s.", "BoltzTraP2, band interpolation and Boltzmann transport (27 atoms, 3 bands, 624 irreducible k-points): 8 s on 4 vCPUs (Intel Xeon).", "Together these used 22 vCPU-minutes."]}}